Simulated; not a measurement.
{"formula": "WS2", "space_group": "P-6m2", "property": "one free layer's structure and bands, and the energy to peel it off the crystal", "method": {"name": "r²SCAN+rVV10, with HSE06 for the gap that is marked so", "program": "dft", "known_error": "In our tests its exfoliation energies lay within the wide scatter of measurements for three crystals and 35% under the one measurement for a fourth, the gaps of 11 monolayers were on average a fifth narrower than tunnelling spectra give on a substrate (which itself narrows them), and the ionisation energies of three dichalcogenides were within 0.15 eV of the usual values on a substrate, so that with the narrow gaps their affinities came out 0.4 to 0.6 eV too large, while wide-gap BN's ionisation energy was 1.5 eV too small. Those tests were all without HSE06."}, "notes": ["The layer's other figures leave out spin–orbit coupling.", "The shortest contact between the crystal's layers is S–S.", "The layer was relaxed with about 14 Å of vacuum between its images, keeping its symmetry, and wasn't tested for distortions or unstable vibrations. Its cell is converged to about 0.3% by its stress, with any steps made between relaxations in fixed cells.", "The space group and the ground state are the bulk crystal's, as are the sizes of the errors in the later notes, though their warnings about the method hold for the layer too.", "The remaining notes are on the crystal's structure and ground state.", "The gap in r²SCAN+rVV10 is typically 20 to 30% too narrow, by our tests."], "caution": "Some of these results are doubtful; see the notes after them.", "structure": {"free_layer": {"layer_group_in_its_standard_setting": "p-6m2", "cell": {"a": 3.169, "b": 3.169, "gamma": 120.0}, "columns": ["element", "x", "y", "height_Å"], "atoms": [["W", 0.0, 0.0, 0.0], ["S", 0.6667, 0.3333, -1.562], ["S", 0.6667, 0.3333, 1.562]], "relaxed_in": "r²SCAN+rVV10"}, "bulk_crystal": {"cell": {"a": 3.169, "c": 19.319}, "sites": [["W", "1a", 0, 0, 0], ["W", "2h", "1/3", "2/3", 0.3233], ["S", "2g", 0, 0, 0.2424], ["S", "2g", 0, 0, 0.4042], ["S", "2h", "1/3", "2/3", 0.0809]], "relaxed_in": "r²SCAN+rVV10", "starting_structure": "a calculated one from the Alexandria database"}}, "values": {"exfoliation_energy_meV_per_Å2": 20.0, "exfoliation_energy_meV_per_atom": 58, "exfoliation_energy_from_a_better_stacking_meV_per_Å2": 22.7, "layer_band_gap_eV": 1.97, "layer_gap_is_direct": true, "layer_valence_top_at": "K", "layer_conduction_bottom_at": "K", "layer_band_gap_hse06_eV": 2.33, "layer_band_gap_with_spin_orbit_eV": 1.71, "layer_ionisation_energy_eV": 5.96, "layer_electron_affinity_eV": 3.98, "layer_magnetic_order": "none", "layer_thickness_between_outermost_nuclei_Å": 3.12, "layer_strain_when_freed_percent": 0.0, "layer_spacing_in_the_crystal_Å": 6.44, "shortest_contact_between_layers_Å": 3.62}, "ground_state": {"method": "r²SCAN+rVV10", "program": "dft", "energy_above_hull_meV_per_atom": 8, "magnetic_order": "none"}, "notes_on_the_results": {"notes": ["By an estimate from runs of rigid layers, the crystal would gain 2.7 meV/Å² by sliding its layers to another stacking.", "Where the edges lie is less sure than the gap, since other valleys may come close.", "In HSE06, by the DFT code, at the same positions and without spin–orbit coupling, the layer's gap is 2.33 eV, direct or nearly so. The crystal's gap in HSE06 is 1.68 eV.", "In the DFT code's r²SCAN+rVV10, the layer's gap is 1.71 eV with spin–orbit coupling and 1.97 eV without.", "The remaining notes are on the crystal's structure and ground state.", "The crystal lies 8 meV per atom above another structure of this formula, a measured one (COD 9012191) in space group P6_3/mmc."]}, "run_times": {"this_property": ["r²SCAN+rVV10 single point, 26 runs: from 4 s to 13 s (both of those: 9 atoms, 98 k-points) on 4 vCPUs (AMD EPYC), summing to 3.6 min.", "r²SCAN+rVV10 relaxation in a fixed cell, 3 runs (3 atoms, 49 k-points, cell with vacuum): from 4 s (4 steps) to 6 s (3 steps) on 4 vCPUs (AMD EPYC), summing to 14 s.", "r²SCAN+rVV10 single point with band energies, 4 runs (3 atoms, 49 k-points, cell with vacuum): from 5 s (bands at 6 k-points) to 10 s (bands at 67 k-points) on 4 vCPUs (AMD EPYC), summing to 29 s.", "HSE06 single point with band energies, 2 runs: 9 s (3 atoms, 98 k-points, bands at 3 k-points, cell with vacuum) and 23 s (9 atoms, 162 k-points, bands at 2 k-points) on 16 vCPUs (AMD EPYC).", "r²SCAN+rVV10+SOC single point with band energies (3 atoms, 72 k-points, bands at 12 k-points, cell with vacuum): 8 s on 4 vCPUs (AMD EPYC).", "r²SCAN+rVV10+SOC single point with band energies (3 atoms, 72 k-points, with a search for the band edges over many further k-points, cell with vacuum): 3 s on 16 vCPUs (AMD EPYC).", "Together these used 27 vCPU-minutes."]}}